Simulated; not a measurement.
{"formula": "TiFeIrAl", "space_group": "F-43m", "property": "piezoelectric response", "method": {"name": "r²SCAN, from the Berry phases and stresses of strained cells, the Born charges and the vibrations at Γ, at 0 K", "program": "dft", "known_error": "In our tests of r²SCAN on three crystals like wurtzite, d₃₃ was 2 to 20% from the measured one, and a soft crystal's coefficients, or those whose electrons' and atoms' parts largely cancel, can be much further off."}, "notes": ["The coefficients are the independent ones of one domain, in Voigt's notation, with x along a and y in the plane of a and b. e is for a held strain, and d for a free crystal. Both change sign in the inverted crystal.", "The values leave out spin–orbit coupling.", "The remaining notes are on the crystal's structure and ground state.", "In an intermetallic compound, boride, carbide or silicide of a transition metal, the gap in r²SCAN can be too wide as well as too narrow."], "values": {"largest_longitudinal_e_C_per_m2": 0.81, "largest_longitudinal_d_pC_per_N": 2.7, "largest_shear_d_pC_per_N": 4.7, "size_of_hydrostatic_d_pC_per_N": 0.0, "largest_longitudinal_g_mV_m_per_N": 6.7, "largest_thickness_coupling_k2_percent": 0.4, "largest_shear_thickness_coupling_k2_percent": 0.8, "largest_clamped_film_e31f_C_per_m2": 0.73, "largest_harvesting_figure_GPa": 1.3, "e_C_per_m2": {"e14": -0.7}, "d_pC_per_N": {"d14": -4.7}, "elastic_constants_GPa": {"C11": 415, "C12": 139, "C44": 150}}, "structure": {"cell": {"a": 5.946}, "sites": [["Ti", "4a", 0, 0, 0], ["Fe", "4c", 0.25, 0.25, 0.25], ["Ir", "4d", 0.75, 0.75, 0.75], ["Al", "4b", 0.5, 0.5, 0.5]], "relaxed_in": "r²SCAN", "starting_structure": "a calculated one from the Open Quantum Materials Database"}, "ground_state": {"method": "r²SCAN", "program": "dft", "energy_above_hull_meV_per_atom": 0, "magnetic_order": "none"}, "notes_on_the_results": {"notes": ["The longitudinal e is largest in size along [111], at −0.81 C/m². Of that, −0.18 comes from the electrons with the atoms held, and −0.63 from the atoms' shifts, to which the vibration at 279 cm⁻¹ (60% Ti and 37% Fe, by kinetic energy) gives −0.87.", "A plate's most nearly longitudinal thickness vibration has a coupling k² of up to 0.4%, with the plate's normal along [111]. Along it, the static permittivity with the cell held is 44.7, and the stiffness against stretching is 430 GPa. A shear thickness vibration's k² is up to 0.8%, with the normal along [110]. Its motion is along (x, y, z) = (0.00, 0.00, 1.00), with an e of 0.70 C/m² in size and a stiffness at zero field of 150 GPa. The static permittivity along that normal is 44.7.", "In a film that its substrate holds in the plane, the transverse coefficient e₃₁,f, which is the charge on its faces for a stretch in the plane, is up to 0.73 C/m² in size, with the film's normal along (x, y, z) = (0.40, 0.40, 0.83). With that normal, e₃₁,f is +0.73 C/m² for a stretch along (x, y, z) = (0.71, −0.71, 0.00), against +0.13 for one across that. Of the +0.73, +0.16 comes from the electrons with the atoms held, and +0.57 from the atoms' shifts, to which the vibration at 279 cm⁻¹ (60% Ti and 37% Fe, by kinetic energy) gives +0.79. The harvesting figure e₃₁,f²/ε is up to 1.3 GPa, with the normal along (x, y, z) = (0.40, 0.40, 0.83), where the film's relative permittivity is 44.9.", "In size, the largest longitudinal d is 2.7 pC/N, along [111]. The largest voltage coefficient g of a plate with electrodes on its faces, which is d over the free crystal's permittivity, both along its normal, is 6.7 mV m/N, along [111]. The largest shear coefficient of any cut is 4.7 pC/N in size, with the field along [001], and the shear in the plane normal to the field. The crystal isn't polar, so an equal pressure on all sides gives no polarisation."]}, "run_times": {"this_property": ["r²SCAN DFPT Γ-point phonons, permittivity and Born charges with their ground state (4 atoms, 9×9×9 k-mesh, 14×14×14 k-mesh for the density and further k-points of its own for the field's response): 46 s on 4 vCPUs (AMD EPYC).", "r²SCAN single point with Berry-phase polarisation, 3 runs (4 atoms, 11×11×11 k-mesh): 9 to 19 s each on 4 vCPUs (AMD EPYC), summing to 47 s.", "Together these used 6.2 vCPU-minutes."]}}